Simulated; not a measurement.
{"formula": "Li2GeSiS4", "space_group": "Pmn2_1", "property": "effective masses", "method": {"name": "r²SCAN without spin–orbit coupling or phonons, as the bare bands' conductivity masses, averaged over each edge's carriers at 300 K", "program": "The DFT code and BoltzTraP2 26.3.1", "known_error": "In our tests against HSE06 with spin–orbit coupling, r²SCAN's mean masses were 8% off for the electrons of 12 semiconductors and 13% off for the holes of nine, which were mostly too light."}, "notes": ["A carrier's mass is the harmonic mean over directions.", "The distance to the next band is the least at one k-point, among the states within 0.1 eV of the edge.", "Spin–orbit coupling splits a degenerate valence top, and can make the holes' density-of-states mass lighter.", "Coordinates of k are in the reciprocal axes of the conventional cell.", "The remaining notes are on the crystal's structure and ground state.", "The gap in r²SCAN is typically 20 to 30% too narrow, by our tests."], "values": {"electron_mass_mₑ": 0.5, "electron_masses_by_direction_mₑ": {"along b": 0.3, "along a": 0.57, "along c": 1.1}, "electron_density_of_states_mass_mₑ": 0.56, "effective_density_of_conduction_states_at_300_K_per_cm3": 1e+19, "conduction_bottom_at": "zone-boundary point k = (0, 0.5, 0)", "distance_to_the_next_conduction_band_eV": 0.94, "hole_mass_mₑ": 0.45, "hole_masses_by_direction_mₑ": {"along a": 0.17, "along b": 1.4, "along c": 12}, "hole_density_of_states_mass_mₑ": 2.4, "effective_density_of_valence_states_at_300_K_per_cm3": 9.3e+19, "valence_top_at": "zone-boundary point k = (0.5, 0.5, 0.5)", "distance_to_the_next_valence_band_eV": 0.0}, "structure": {"cell": {"a": 8.799, "b": 6.378, "c": 5.806}, "sites": [["Li", "4b", 0.2469, 0.1842, 0], ["Ge", "2a", 0, 0.7151, 0.0104], ["Si", "2a", 0, 0.3431, 0.4819], ["S", "2a", 0, 0.3528, 0.1088], ["S", "2a", 0, 0.6645, 0.5949], ["S", "4b", 0.2028, 0.1926, 0.5815]], "relaxed_in": "r²SCAN", "starting_structure": "a calculated one from the Alexandria database"}, "ground_state": {"method": "r²SCAN", "program": "dft", "energy_above_hull_meV_per_atom": 33, "magnetic_order": "none"}, "notes_on_the_results": {"notes": ["Two bands meet at the valence top, to within 5 meV."]}, "run_times": {"this_property": ["r²SCAN single point with band energies, 6 runs (16 atoms, 36 k-points): from 5 s (bands at 42 k-points) to 57 s (bands at 320 k-points) on 16 vCPUs, summing to 2.7 min.", "BoltzTraP2, band interpolation and Boltzmann transport (16 atoms, 4 bands, 747 irreducible k-points): 16 s on 4 vCPUs (AMD EPYC).", "Together these used 44 vCPU-minutes."]}}